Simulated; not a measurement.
{"film": "amorphous La₂Si₂O₇", "gas": "Ne", "method": "Plane-wave PAW DFT in VASP 6.6.1, at Γ, in fixed periodic cells with one neutral molecule or atom of the gas. The learned potential PET-MAD-S 1.6, with D3, proposed the sites and paths, and chose the optimiser's steps. Any structure here was then relaxed on r²SCAN+rVV10's own forces, with a cutoff of 400 eV and VASP's standard PAW datasets for most non-metals. Those settings also gave the vibrations, and leave multiple bonds such as N₂'s about 1% too long. Energies are single points at those structures, with more accurate datasets and a cutoff of 600 eV, in r²SCAN+rVV10, rev-vdW-DF2, PBE0-D3(BJ) and r²SCAN. The last lacks long-range dispersion, and any of them may prefer another site or path than the first's. Spin is assumed to be absent. Energies have no zero-point or thermal term, unless they say so.", "cells": "The film is modelled by 6 periodic cells, with no surface, which were chosen from 8 for a low energy, a wide gap and few dangling bonds. First the learned potential PET-MAD-S 1.6 quenched them from the melt at a median of about 70 K/ps, with springs to keep hot anions from pairing. r²SCAN, in an earlier build of our DFT code, then aged each by keeping whichever of over 100 local disturbances lowered it, and r²SCAN+rVV10 relaxed it to zero stress. This case tried 5 of them, with their atoms relaxed again in VASP.", "check_against_measurements": "This case has no verdict of its own. r²SCAN+rVV10's medians, with zero-point energy, were compared with measurements by marks that were set beforehand. Plain, melt-quenched amorphous SiO₂ passes, against silica glass. For He, Ne, H₂, O₂, Ar and N₂ the barriers to diffusion are off by 0.11 eV (14%) on average, and the permeabilities, at 200 to 1,000 °C, by a factor of 5. With Kr too, the permeabilities' activation energies are off by 0.16 eV (19%). Ar's barriers are too high, and O₂'s and N₂'s too low. SiO₂ of ordinary density that was built by bond switching is too open: its permeabilities are about 30 times too high, and their activation energies just miss their mark of 25%. A looser set of four barriers to diffusion, whose real films may differ from these cells, is off by 44%, and misses its mark of 35%. He's in amorphous ZrSiO₄ is within 1%, and water's is too low by under 10% in SiO₂ and by about a quarter in porous SiCOH, but H₂'s in hydrogenated carbon is six times too high. Against membranes that probably have pores or defects, with no mark, the activation energies of He and H₂ in SiC:H are six to eight times too high, and in the most methylated SiCOH, He's is about 20% too high and CO₂'s a third of the measured one. So a deposited film may pass a gas far more easily than these cells do.", "known_errors": "These are of the barrier to permeation in r²SCAN+rVV10, with percentages of the values' mean size. A case's cells scatter by 0.42 eV (37%) on average, as a standard deviation, so a median of five is itself rough. In cells of 22 films, nearly all of light elements, eight k-points or single points in a second code (our DFT code) each moved it by under 0.01 eV (under 1%) on average. Relaxing at the final settings moved it by 0.02 eV (1%), mostly through one cell that fell by a fifth. In the learned potential, eight copies of the cell with one molecule lowered it by 0.04 eV (3%) on average, and by up to 0.12 eV, in the 20 that converged. A harder search from another seed gave the same value, to 0.03 eV, in 24 of 28 cells, a lower one in two, a higher one in one, and no path in one. ", "film_alone": {"atoms_in_a_cell": {"La": 20, "O": 70, "Si": 20}, "density_g_per_cm3": 4.71, "median_gap_at_Γ_eV": {"r²SCAN+rVV10": 4.51, "rev-vdW-DF2": 3.98, "PBE0-D3(BJ)": 6.59, "r²SCAN": 4.6}}, "definitions": "A cell's path is the lowest that was found on which the gas can go on without end, in any one direction, through the periodic film. A window is a narrow place between two voids, and a top is a maximum of the energy along a path. The barrier to permeation is the highest top's energy minus the free gas's, and is negative where the whole path lies below that. The barrier to diffusion is that top's energy minus the cell's lowest site's, for a gas that has come to equilibrium among the sites. The gas has to stay whole, with no new covalent bond, though it may bind to a metal's ion, and H₂O, NH₃, HF and H₂ to any cation. Nothing here includes pinholes, cracks, grain boundaries, pores wider than a cell or transport after a reaction, any of which can carry far more in a real film. The potential searched the windows, dropping any hop in which the gas reacts, and it alone shows that a path joins up. DFT converged those of its tops that could be the highest, and their rivals, and then relaxed to both sides of the highest. A ring is a loop of the film's bonds at that top. The gas is followed in straight lines from the top to the minima on both sides, and may cross the smallest ring well before or after the top, which counts only if that ring is still whole. A larger ring is also named if one was found around the gas at the top. A top's lowest vibration is taken for the one along the path, and is left out. The gas's vibrations are harmonic, with the film held. One whose force constant is negative or under 0.05 eV/Å² is listed as soft, and is raised to that wherever it's used. The film's strain energy is that of its atoms as they stand, with the gas taken away, minus the relaxed film's. Two of the film's atoms count as bonded up to 0.33 Å beyond their covalent radii's sum, but not a metal to a metal, Si or Ge, nor two cations that only share an edge. A bond is listed as broken or made only if their distance also changes by more than 0.5 Å.", "cells_with_a_value": 5, "doubts": ["Some of these results are doubtful; see the notes after them."], "median_barrier_to_permeation_eV": {"r²SCAN+rVV10": 1.37, "rev-vdW-DF2": 1.56, "PBE0-D3(BJ)": 1.54, "r²SCAN": 1.51}, "methods_with_dispersion_agree_on_that": {"on_the_sign": true, "spread_eV": 0.19, "as_a_percent_of_r²SCAN+rVV10's": 14}, "median_barrier_to_diffusion_eV": {"r²SCAN+rVV10": 1.46, "rev-vdW-DF2": 1.5, "PBE0-D3(BJ)": 1.47, "r²SCAN": 1.45}, "r²SCAN+rVV10's_medians_with_the_gas's_zero-point_energy_eV": {"permeation": 1.4, "diffusion": 1.47}, "rough_permeability": {"about": "By transition-state theory at each cell's highest top alone: (kT/h) × (q_top/q_gas) × exp(−E/kT) × L²/(3V) ÷ RT. E is the barrier to permeation with no zero-point energy, L the path's repeat and V the cell's volume. q_top is the partition function of the gas's vibrations there, less the lowest, and q_gas the free ideal gas's in a unit volume, both from the bottoms of their wells. Every method takes r²SCAN+rVV10's vibrations. For a dilute gas, the flux through a film is this times the difference in pressure, divided by the thickness. It leaves out other paths and tops, tunnelling, the film's own motion and any change in the film on heating. It's therefore uncertain by a power of ten at best, and by many where the barrier is high, the film is cold or the cells differ.", "median_log10_of_mol_per_m_s_Pa": {"25 °C": {"r²SCAN+rVV10": -37.5, "rev-vdW-DF2": -40.6, "PBE0-D3(BJ)": -40.1, "r²SCAN": -39.5}, "200 °C": {"r²SCAN+rVV10": -28.7, "rev-vdW-DF2": -30.8, "PBE0-D3(BJ)": -30.3, "r²SCAN": -30.0}, "400 °C": {"r²SCAN+rVV10": -24.2, "rev-vdW-DF2": -25.8, "PBE0-D3(BJ)": -25.4, "r²SCAN": -25.1}, "900 °C": {"r²SCAN+rVV10": -19.8, "rev-vdW-DF2": -20.7, "PBE0-D3(BJ)": -20.3, "r²SCAN": -20.3}}, "r²SCAN+rVV10's_in_each_cell": {"25 °C": [-39.9, -37.5, -37.2, -37.0, -37.5], "200 °C": [-30.1, -28.8, -28.5, -28.5, -28.7], "400 °C": [-25.2, -24.4, -24.1, -24.2, -24.2], "900 °C": [-20.2, -19.9, -19.6, -19.8, -19.7]}}, "by_cell": {"cell 1": {"search": "The potential tried 74 windows and relaxed 43 hops among 41 sites, in 23,067 force calls. The path repeats after 16.4 Å. DFT was run at 2 of its 9 tops, and at 5 of rival paths.", "highest_top": {"energy_above_the_free_gas_eV": {"r²SCAN+rVV10": 1.53, "rev-vdW-DF2": 1.69, "PBE0-D3(BJ)": 1.65, "r²SCAN": 1.67}, "r²SCAN+rVV10": {"it_is": "the highest of a few structures that were relaxed across the path, as no saddle converged near the proposed one", "zero-point_energy_above_the_free_gas's_eV": 0.03, "gas's_wavenumbers_per_cm": [170, 320], "nearest_contacts_Å": "Ne···O 2.40, Ne···O 2.51, Ne···Si 2.58, Ne···La 2.59, Ne···O 2.59, Ne···O 2.68", "gas's_Bader_charge": -0.04, "from_its_centre_to_the_untouched_film's_nearest_atom_Å": 1.39, "film's_largest_move_Å": "La 1.33", "film's_strain_energy_eV": 1.13, "film's_bonds_changed": {"broken": {"La–O": 6}, "made": {"La–O": 7}}, "film's_atoms_within_4_Å_of_that_centre": "O 0.94 2.20 0.14; O -2.16 -1.21 0.42; Si 1.83 1.39 1.19; La -1.18 -1.73 -1.53; O 2.44 -0.12 0.89; O 0.80 -2.24 1.24; O -1.09 0.80 -2.33; O 0.86 1.20 2.49; Si 2.18 -1.53 1.70; O -2.11 2.57 0.29; La -0.74 3.19 -1.48; La -3.32 0.60 1.28; O 0.94 -2.34 -2.73; La -1.46 -2.81 2.00; Si -0.68 0.60 -3.87"}}, "barrier_to_diffusion_eV": {"r²SCAN+rVV10": 1.52, "rev-vdW-DF2": 1.5, "PBE0-D3(BJ)": 1.49, "r²SCAN": 1.52}, "the_step_across_that_top_in_r²SCAN+rVV10": {"gas's_move_Å": 5.2, "film's_largest_move_Å": 0.4, "smallest_ring_found_that_the_gas_passes_through": "La₃Si₂O₅", "top_above_the_minima_on_its_two_sides,_at_the_relaxations'_settings_eV": [1.48, 0.88]}}, "cell 2": {"search": "The potential tried 72 windows and relaxed 64 hops among 46 sites, in 32,819 force calls. The path repeats after 11.1 Å. DFT was run at 6 of its 8 tops, and at 7 of rival paths.", "highest_top": {"energy_above_the_free_gas_eV": {"r²SCAN+rVV10": 1.37, "rev-vdW-DF2": 1.53, "PBE0-D3(BJ)": 1.65, "r²SCAN": 1.52}, "r²SCAN+rVV10": {"it_is": "the highest of a few structures that were relaxed across the path, as no saddle converged near the proposed one", "zero-point_energy_above_the_free_gas's_eV": 0.03, "gas's_wavenumbers_per_cm": [200, 310], "nearest_contacts_Å": "Ne···O 2.37, Ne···O 2.43, Ne···La 2.56, Ne···O 2.60, Ne···O 2.62, Ne···Si 2.84", "gas's_Bader_charge": -0.05, "from_its_centre_to_the_untouched_film's_nearest_atom_Å": 1.87, "film's_largest_move_Å": "O 1.27", "film's_strain_energy_eV": 0.84, "film's_bonds_changed": {"broken": {"La–O": 6}, "made": {"La–O": 7}}, "film's_atoms_within_4_Å_of_that_centre": "O 1.79 0.97 -1.22; O -1.77 -0.87 -1.42; La -2.46 0.20 0.68; O 0.74 -2.12 1.31; O 1.31 0.34 2.25; Si 0.53 -1.07 2.58; La 2.52 -1.30 -0.59; La 1.62 2.30 1.06; O -1.40 2.11 1.67; O -0.09 2.82 -1.13; Si 0.92 1.92 -2.17; O -1.01 -0.65 2.84; O 0.01 1.29 -3.31; O -2.57 2.19 -1.12; O -2.84 -2.11 1.22; O 0.48 -2.38 -2.87; O 3.62 0.88 0.80; Si -2.69 -2.16 -1.67"}}, "barrier_to_diffusion_eV": {"r²SCAN+rVV10": 1.37, "rev-vdW-DF2": 1.38, "PBE0-D3(BJ)": 1.47, "r²SCAN": 1.39}, "the_step_across_that_top_in_r²SCAN+rVV10": {"gas's_move_Å": 0.4, "film's_largest_move_Å": 0.5, "top_above_the_minima_on_its_two_sides,_at_the_relaxations'_settings_eV": [0.1, 0.0]}}, "cell 3": {"search": "The potential tried 74 windows and relaxed 43 hops among 34 sites, in 26,413 force calls. The path repeats after 16.5 Å. DFT was run at 4 of its 7 tops, and at 6 of rival paths.", "highest_top": {"energy_above_the_free_gas_eV": {"r²SCAN+rVV10": 1.37, "rev-vdW-DF2": 1.56, "PBE0-D3(BJ)": 1.54, "r²SCAN": 1.51}, "r²SCAN+rVV10": {"it_is": "a converged saddle", "zero-point_energy_above_the_free_gas's_eV": 0.03, "gas's_wavenumbers_per_cm": [220, 310], "nearest_contacts_Å": "Ne···O 2.42, Ne···O 2.45, Ne···O 2.56, Ne···La 2.62, Ne···O 2.73, Ne···La 2.77", "gas's_Bader_charge": -0.04, "from_its_centre_to_the_untouched_film's_nearest_atom_Å": 1.3, "film's_largest_move_Å": "O 1.25", "film's_strain_energy_eV": 0.97, "film's_bonds_changed": {"broken": {"La–O": 2}, "made": {"La–O": 1}}, "film's_atoms_within_4_Å_of_that_centre": "O 1.80 -0.96 1.30; O -1.83 1.53 0.52; O 0.38 -0.63 -2.45; La -1.73 0.58 -1.89; O 0.40 1.02 2.51; La 2.66 -0.34 -0.72; La -2.20 -0.62 1.75; Si 1.03 -0.56 2.63; O -0.15 2.44 -1.57; O -2.61 -1.44 -0.49; O -0.30 -1.49 2.88; O 3.25 1.57 0.18; Si -2.60 2.39 1.67; Si 0.33 -1.89 -3.46"}}, "barrier_to_diffusion_eV": {"r²SCAN+rVV10": 1.56, "rev-vdW-DF2": 1.64, "PBE0-D3(BJ)": 1.61, "r²SCAN": 1.57}, "the_step_across_that_top_in_r²SCAN+rVV10": {"gas's_move_Å": 5.5, "film's_largest_move_Å": 0.2, "smallest_ring_found_that_the_gas_passes_through": "La₃SiO₄", "top_above_the_minima_on_its_two_sides,_at_the_relaxations'_settings_eV": [1.57, 0.83]}}, "cell 4": {"search": "The potential tried 72 windows and relaxed 28 hops among 36 sites, in 16,993 force calls. The path repeats after 11.6 Å. DFT was run at 1 of its 4 tops, and at 0 of rival paths.", "highest_top": {"energy_above_the_free_gas_eV": {"r²SCAN+rVV10": 1.34, "rev-vdW-DF2": 1.55, "PBE0-D3(BJ)": 1.4, "r²SCAN": 1.46}, "r²SCAN+rVV10": {"it_is": "a converged saddle", "zero-point_energy_above_the_free_gas's_eV": 0.03, "gas's_wavenumbers_per_cm": [230, 310], "nearest_contacts_Å": "Ne···Si 2.48, Ne···O 2.49, Ne···La 2.54, Ne···O 2.60, Ne···O 2.62, Ne···O 2.62", "gas's_Bader_charge": -0.04, "from_its_centre_to_the_untouched_film's_nearest_atom_Å": 0.88, "film's_largest_move_Å": "O 1.92", "film's_strain_energy_eV": 0.94, "part_of_that_which_stays_once_the_film_is_relaxed_without_the_gas_eV": 0.12, "film's_bonds_changed": {"broken": {"La–O": 7}, "made": {"La–O": 2}}, "film's_atoms_within_4_Å_of_that_centre": "Si 0.57 -1.43 1.95; O -1.90 1.21 1.07; La 0.65 0.33 -2.43; O -1.45 1.49 -1.56; O 0.17 -2.48 0.81; O 1.97 -0.71 1.58; O -0.44 -0.30 2.57; Si -1.65 2.20 -0.14; O 1.45 -2.02 -1.68; O -0.26 3.06 0.16; O 1.92 2.15 -1.13; Si -1.64 0.79 2.61; La 3.29 -1.27 -0.12; Si 1.06 3.46 -0.77; O -1.24 -1.34 -3.29"}}, "barrier_to_diffusion_eV": {"r²SCAN+rVV10": 1.46, "rev-vdW-DF2": 1.55, "PBE0-D3(BJ)": 1.39, "r²SCAN": 1.45}, "the_step_across_that_top_in_r²SCAN+rVV10": {"gas's_move_Å": 5.2, "film's_largest_move_Å": 1.6, "smallest_ring_found_that_the_gas_passes_through": "La₂Si₃O₅", "top_above_the_minima_on_its_two_sides,_at_the_relaxations'_settings_eV": [1.34, 1.21]}}, "cell 5": {"search": "The potential tried 74 windows and relaxed 76 hops among 47 sites, in 40,424 force calls. The path repeats after 16.4 Å. DFT was run at 1 of its 6 tops, and at 3 of rival paths.", "highest_top": {"energy_above_the_free_gas_eV": {"r²SCAN+rVV10": 1.38, "rev-vdW-DF2": 1.61, "PBE0-D3(BJ)": 1.42, "r²SCAN": 1.5}, "r²SCAN+rVV10": {"it_is": "a converged saddle", "zero-point_energy_above_the_free_gas's_eV": 0.04, "gas's_wavenumbers_per_cm": [220, 370], "nearest_contacts_Å": "Ne···O 2.23, Ne···O 2.29, Ne···O 2.44, Ne···La 2.64, Ne···La 2.72, Ne···O 2.80", "gas's_Bader_charge": -0.04, "from_its_centre_to_the_untouched_film's_nearest_atom_Å": 1.61, "film's_largest_move_Å": "O 0.82", "film's_strain_energy_eV": 0.71, "film's_bonds_changed": {"made": {"La–O": 1}}, "film's_atoms_within_4_Å_of_that_centre": "O 0.74 -1.81 1.08; O -0.01 1.63 -1.61; O -1.28 1.26 1.66; La -1.16 -0.62 -2.29; La 0.65 0.00 2.64; O 0.89 -1.87 -1.89; O 2.74 -0.11 1.42; La 2.94 -1.06 -0.66; Si 1.20 1.43 -2.60; La -1.62 2.86 -0.22; O 2.39 0.43 -2.24; O -2.86 1.14 -1.31; Si -2.36 0.42 2.50; O -1.60 -0.95 2.97; O -1.78 -2.74 -1.32; O 1.03 2.38 2.70; Si 1.45 -3.04 1.73; O 0.92 3.69 0.20"}}, "barrier_to_diffusion_eV": {"r²SCAN+rVV10": 1.26, "rev-vdW-DF2": 1.3, "PBE0-D3(BJ)": 1.18, "r²SCAN": 1.25}, "the_step_across_that_top_in_r²SCAN+rVV10": {"gas's_move_Å": 5.0, "film's_largest_move_Å": 0.3, "smallest_ring_found_that_the_gas_passes_through": "La₄O₄", "top_above_the_minima_on_its_two_sides,_at_the_relaxations'_settings_eV": [1.06, 0.98]}}}, "notes_on_the_results": {"doubts": ["At cell 1's highest top, the film's relaxation with the gas taken out failed, so that energy may include a settling of the film's own.", "Across cell 2's highest top the gas's centre moves only 0.4 Å, so there it only turns or shifts, and a lower path may avoid that.", "At cell 2's lowest site, the film has settled 0.12 eV below its first form, even with the gas taken out, so that energy counts from the settled film.", "At cell 2's lowest site, the relaxation stopped at its limit, with forces of up to 0.05 eV/Å.", "At cell 3's lowest site, the relaxation stopped at its limit, with forces of up to 0.04 eV/Å."]}, "run_times": ["r²SCAN+rVV10 relaxation and vibrations of the free gas, in VASP (1 atoms): 50 s on 16 vCPUs (AMD EPYC).", "single points in r²SCAN+rVV10, then rev-vdW-DF2, then r²SCAN, then PBE0-D3(BJ), in VASP, 17 runs (1 to 111 atoms): 209 to 8,120 s each on 16 vCPUs (AMD EPYC, Intel Xeon).", "r²SCAN+rVV10 relaxation of the film alone, in VASP, 10 runs (110 atoms): 386 to 10,262 s each on 16 vCPUs (AMD EPYC, Intel Xeon).", "the search for sites and paths with the learned potential PET-MAD-S 1.6, 5 runs (111 atoms): 1,902 to 6,687 s each on 16 vCPUs (AMD EPYC, Intel Xeon).", "r²SCAN+rVV10 relaxation of the gas at a site, in VASP, 14 runs (111 atoms): 484 to 7,693 s each on 16 vCPUs (AMD EPYC, Intel Xeon).", "r²SCAN+rVV10 search for the saddle at a top, in VASP, 33 runs (111 atoms): 775 to 26,402 s each on 16 vCPUs (AMD EPYC, Intel Xeon).", "a search for the saddle at a top, in VASP, with no result as it passed its time limit, 2 runs: 28,804 s each on 16 vCPUs (AMD EPYC, Intel Xeon).", "r²SCAN+rVV10 search for the saddle at a top, in VASP, 2 runs (111 atoms): 1,796 to 9,189 s each on 32 vCPUs (Intel Xeon).", "r²SCAN+rVV10 relaxations from both sides of the highest top, in VASP, 5 runs (111 atoms): 4,300 to 18,844 s each on 16 vCPUs (AMD EPYC, Intel Xeon).", "single points in r²SCAN+rVV10, in VASP, 10 runs (110 atoms): 589 to 2,356 s each on 16 vCPUs (AMD EPYC, Intel Xeon).", "r²SCAN+rVV10 vibrations of the gas in the held film, in VASP, 10 runs (111 atoms): 867 to 1,676 s each on 16 vCPUs (AMD EPYC, Intel Xeon).", "a relaxation of the film alone, in VASP, with no result: 15,414 s on 16 vCPUs (AMD EPYC)."]}